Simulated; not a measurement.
{"formula": "V2MoSe4S2", "space_group": "P3m1", "property": "band gap and magnetic moments under pressure", "method": {"name": "r²SCAN+rVV10, from cells of slightly less and more volume with the shape and atoms relaxed, at 0 K", "program": "dft", "known_error": "In our tests of r²SCAN on nine mostly stiff crystals without moments, the gap's dE/d ln V was on average 1.0 eV from the measured one and its dE/dP 7 meV per GPa, though a soft crystal's error per GPa can be many times that, and those tests say nothing of a magnet's slopes."}, "notes": ["Its molecules, chains or layers are only weakly bound to one another, so the modulus, and any slope per GPa, is rough.", "The remaining notes are on the crystal's structure and ground state.", "r²SCAN+rVV10 can choose the wrong magnetic order, or give one to a crystal that really has none."], "caution": "Some of these results are doubtful; see the notes after them.", "values": {"gap_slope_with_pressure_meV_per_GPa": -77.2, "gap_slope_with_log_volume_eV": 2.5, "least_direct_gap_slope_with_log_volume_eV": -0.88, "log_moment_slope_with_log_volume": 0.39, "hydrostatic_bulk_modulus_GPa": 32.4}, "structure": {"cell": {"a": 3.269, "c": 19.658}, "sites": [["V", "1a", 0, 0, 0], ["V", "1b", "1/3", "2/3", 0.33], ["Mo", "1a", 0, 0, 0.6508], ["Se", "1a", 0, 0, 0.2486], ["Se", "1a", 0, 0, 0.4112], ["Se", "1b", "1/3", "2/3", 0.0814], ["Se", "1b", "1/3", "2/3", 0.9187], ["S", "1b", "1/3", "2/3", 0.5731], ["S", "1b", "1/3", "2/3", 0.7284]], "relaxed_in": "r²SCAN+rVV10", "starting_structure": "a calculated one from the Alexandria database"}, "ground_state": {"method": "r²SCAN+rVV10", "program": "dft", "energy_above_hull_meV_per_atom": 35, "band_gap_eV": 0.27, "magnetic_order": "ferrimagnetic", "kind_of_order_is_decided_in_this_method": false}, "notes_on_the_results": {"notes": ["With 1% less and more volume (steps of 0.01 in ln V), and the shape and atoms relaxed, in the same magnetic order, the pressure changes by +0.35 and −0.30 GPa, which is a bulk modulus of 32.4 GPa. Each 1% of volume changes a by 0.12% and c by 0.77%.", "The r²SCAN+rVV10 gap changes by −26 meV when squeezed and by +24 meV when stretched, so dE/d ln V is 2.50 eV and dE/dP is −77.2 meV per GPa.", "The least direct gap changes by +9 meV when squeezed and by −9 meV when stretched, so its dE/d ln V is −0.88 eV and its dE/dP is 27.1 meV per GPa.", "The integral of the spin density's size, which is 0.33 μB per atom, changes by −0.40% when squeezed and by +0.37% when stretched, so d ln m/d ln V is 0.39.", "Its elastic constants didn't settle whether the structure is mechanically stable, and these results are for it with its symmetry kept.", "A slope of under 1 eV in the volume is within the method's error, so even its sign is unsure.", "The remaining notes are on the crystal's structure and ground state.", "The magnetic order is undecided, since the lowest states are too close to rank with confidence. Its opposed V moments are equal, as in an antiferromagnet, and it counts as ferrimagnetic only because no symmetry relates their sites.", "The gap depends on the order: in r²SCAN+rVV10 and on the same k-points, another state, with a net moment of 2.0 μB per formula unit, has a gap that is 0.07 eV narrower.", "Calculated moments can open a gap as narrow as this crystal's in one that is really a metal, as r²SCAN's do in TaSe₂, though a real gap may also be wider."]}, "run_times": {"this_property": ["r²SCAN+rVV10 relaxation in a fixed cell, 5 runs (9 atoms, 288 k-points, spin-polarised): from 15 s (1 step) to 36 s (5 steps) on 16 vCPUs (AMD EPYC), summing to 2.0 min.", "r²SCAN+rVV10 single point with band energies, 3 runs (9 atoms, 288 k-points, bands at 107 k-points, spin-polarised): 26 to 29 s each on 16 vCPUs (AMD EPYC), summing to 81 s.", "Together these used 53 vCPU-minutes."]}}